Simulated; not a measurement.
{"formula": "K6InSn2", "space_group": "R-3m", "property": "electric field gradients and quadrupole couplings", "method": {"name": "r²SCAN", "program": "dft", "known_error": "In our tests on 74 crystals, 83 quadrupole couplings of various elements lay typically 10% from the measured ones, and within 25% four times in five, though small ones can be far off."}, "notes": ["The gradients are for atoms at rest. Vzz is the tensor's principal value of largest size. A coupling is the size of eQVzz/h, for the isotope's tabulated quadrupole moment Q (Stone, IAEA, INDC(NDS)-0833, 2021). A site's number counts its element's sites in the structure's order.", "Spin–orbit coupling is left out, which can move the gradients at and beside In and Sn. In our tests it moved some heavy elements' by next to nothing, and Bi's in Bi₂Se₃ by over half."], "structure": {"cell": {"a": 6.304, "c": 33.792}, "sites": [["K", "6c", 0, 0, 0.1895], ["K", "6c", 0, 0, 0.3002], ["K", "6c", 0, 0, 0.4216], ["In", "3a", 0, 0, 0], ["Sn", "6c", 0, 0, 0.0825]], "relaxed_in": "r²SCAN", "starting_structure": "a calculated one from the Alexandria database"}, "values": {"sites": {"K1": {"Vzz_1e21_V_per_m2": -0.54, "asymmetry": 0.0, "isotope": "39K", "quadrupole_coupling_size_MHz": 0.792, "highest_NQR_line_MHz": 0.396}, "K2": {"Vzz_1e21_V_per_m2": 2.12, "asymmetry": 0.0, "isotope": "39K", "quadrupole_coupling_size_MHz": 3.1, "highest_NQR_line_MHz": 1.55}, "K3": {"Vzz_1e21_V_per_m2": 2.43, "asymmetry": 0.0, "isotope": "39K", "quadrupole_coupling_size_MHz": 3.54, "highest_NQR_line_MHz": 1.77}, "In": {"Vzz_1e21_V_per_m2": -17.8, "asymmetry": 0.0, "Vzz_axis": "along c (towards a neighbouring Sn)", "isotope": "115In", "quadrupole_coupling_size_MHz": 332, "highest_NQR_line_MHz": 55.3}, "Sn": {"Vzz_1e21_V_per_m2": 9.81, "asymmetry": 0.0}}}, "ground_state": {"method": "r²SCAN", "program": "dft", "energy_above_hull_meV_per_atom": 0, "magnetic_order": "none"}, "notes_on_the_results": {"notes": ["By Löwdin's projections, In's p orbital along the axis of Vzz holds 0.79 electrons, and the two across it 0.81 each on average. These counts move charge from anions to cations, so they compare only between sites with like neighbours, and to about 0.03 electron. In our tests an imbalance of under 0.2 electron followed the gradient poorly.", "At K1, K2, K3 and Sn, a coarser mesh of k-points may change the gradient by up to a quarter, or by 0.04 × 10²¹ V/m² where it is small."]}, "run_times": {"this_property": ["r²SCAN single point with electric field gradients, 2 runs (9 atoms): 7 s (1,323 k-points) and 8 s (500 k-points) on 16 vCPUs.", "r²SCAN single point (9 atoms, 256 k-points): 20 s on 4 vCPUs (Intel Xeon).", "Together these used 5.3 vCPU-minutes."]}}